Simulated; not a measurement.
{"formula": "CuAu5Ge", "space_group": "C2/c", "property": "Bader charges", "method": {"name": "r²SCAN, with Bader's analysis of the density", "program": "our DFT code", "known_error": "In our tests on over 100 crystals, our DFT code's and VASP's mean charges of an element differed by 0.01 e in the median, and by about 0.3 e at most, in perchlorates, where our DFT code's match a calculation with all the electrons."}, "notes": ["Sites are numbered by element in the order of the structure's list, and are given only where an element's atoms differ by 0.05 e or more.", "A Bader charge is not an oxidation state: in a salt it's usually smaller, and in an alloy it also counts how the atoms share the space.", "Our own script averages the atoms' charges, and gives any maximum of the density on a bond between two like atoms of a non-metal or metalloid to those atoms.", "Electrons between the atoms, as in an electride, count as an atom's unless the density has a maximum there.", "The values leave out spin–orbit coupling."], "values": {"mean_charges_e": {"Cu": 0.33, "Au": -0.16, "Ge": 0.49}, "charges_of_unlike_sites_e": {"Au1": -0.22, "Au2": -0.14, "Au3": -0.16}, "mean_basin_volumes_Å3": {"Cu": 11.7, "Au": 19.3, "Ge": 13.8}}, "structure": {"cell": {"a": 10.503, "b": 5.454, "c": 8.793, "beta": 103.85}, "sites": [["Cu", "4a", 0, 0, 0], ["Au", "4e", 0, 0.2835, 0.25], ["Au", "8f", 0.1386, 0.4011, 0.0053], ["Au", "8f", 0.2254, 0.1728, 0.6752], ["Ge", "4e", 0, 0.7929, 0.25]], "relaxed_in": "r²SCAN", "starting_structure": "a calculated one from the Alexandria database"}, "ground_state": {"method": "r²SCAN", "program": "our DFT code", "energy_above_hull_meV_per_atom": 89, "magnetic_order": "none"}, "run_times": {"this_property": ["Our DFT code, r²SCAN single point with Bader charges (14 atoms, 384 k-points): 55 s on 16 vCPUs (Intel Xeon)."]}}